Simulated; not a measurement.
{"formula": "La2Ni3", "space_group": "Cmce", "property": "plasma frequency and Fermi velocity", "method": {"name": "r²SCAN", "program": "The DFT code and BoltzTraP2 26.3.1", "known_error": "In our tests on 28 metals, its plasma frequencies missed the measured ones by 13% in the median and were mostly too high, most of all in the magnets Fe and FeSn, at 1.7 and 2.6 times the measured."}, "notes": ["BoltzTraP2 interpolated the bands from 1462 irreducible k-points. The sums over the Fermi surface are at 300 K, without spin–orbit coupling. The plasma frequency is Drude's, unscreened. All electrons are taken to have one mean free path λ, which isn't calculated. Correlations that make electrons heavier are left out."], "values": {"plasma_frequency_eV": 2.86, "rms_fermi_velocity_1e5_m_per_s": 2.62, "resistivity_times_mean_free_path_1e-16_ohm_m2": 16.8, "lowest_plasma_frequency_eV": 2.71, "highest_plasma_frequency_eV": 3.01, "resistivity_times_mean_free_path_along_best_axis_1e-16_ohm_m2": 15.9, "resistivity_times_mean_free_path_along_worst_axis_1e-16_ohm_m2": 18.0}, "structure": {"cell": {"a": 4.962, "b": 9.614, "c": 7.947}, "sites": [["La", "8f", 0, 0.154, 0.4052], ["Ni", "4a", 0, 0, 0], ["Ni", "8e", 0.25, 0.4114, 0.25]], "relaxed_in": "r²SCAN", "starting_structure": "a measured one from the Crystallography Open Database"}, "ground_state": {"method": "r²SCAN", "program": "dft", "energy_above_hull_meV_per_atom": 3, "magnetic_order": "none"}, "notes_on_the_results": {"notes": ["The plasma frequency is 3.01 eV along a, 2.86 along c and 2.71 along b, with a root mean square of 2.86.", "The resistivity times λ is 15.9 × 10⁻¹⁶ Ω m² along a, 16.7 along c and 18.0 along b, with a harmonic mean of 16.8."]}, "run_times": {"this_property": ["r²SCAN single point with band energies, 8 runs (10 atoms, 240 k-points): from 7 s (bands at 75 k-points) to 50 s (bands at 731 k-points) on 16 vCPUs, summing to 3.5 min.", "BoltzTraP2, band interpolation and Boltzmann transport, 4 runs (10 atoms, 7 bands): from 2 s (75 irreducible k-points) to 9 s (1,462 irreducible k-points) on 4 vCPUs (AMD EPYC), summing to 17 s.", "Together these used 57 vCPU-minutes."]}}